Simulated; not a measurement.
{"formula": "Sr2I3Cl", "space_group": "C2/m", "property": "orbital make-up of the electronic states", "method": {"name": "r²SCAN+rVV10, with Löwdin's projections of the states", "program": "our DFT code", "known_error": "In our tests on 61 crystals, our DFT code and VASP agreed within 0.05 eV on a centre and 1 point on a share nine times in ten, but another choice of orbitals often changes a share by 10 to 60% of itself, and typically moves a centre by 0.1 eV, or by 0.3 for an early metal's d and 0.7 for a metal's p."}, "notes": ["Our DFT code projects the states on free atoms' orbitals, made orthogonal by Löwdin's method, and our own script averages over energy, so counts and shares are approximate.", "A shell's centre is the mean energy of the middle 80% of its filled states, over all its element's atoms, and its marks are the means around their 10% and 90% points. Its count includes its share of the bonds, so a formally empty shell has one too.", "Energies are from the valence-band top, and states are counted down to −17 eV. A shell may have gaps between its marks, so its centre is a mean and needn't be a level. Weight in a distant band can pull a mark far out, and the centre too.", "The shares of the highest filled and the lowest empty state are means over any states that are degenerate with them. Those within 0.3 eV can differ, since a flatter band nearby can outweigh that state.", "The rest of the states lies in shells that aren't named, such as most elements' outer s, or in no orbital, as between the atoms. Most metals' empty p shells aren't projected on, so their neighbours' counts and shares take in part of that weight.", "The empty d shell of Sr is projected on for the shares, and not for the counts.", "The d shell of Sr is wide enough to take in part of the neighbours' states, so its weight in the filled states can be too high.", "These states are calculated without spin–orbit coupling, which would split I 5p.", "The remaining notes are on the crystal's structure and ground state.", "The gap of a halide in r²SCAN+rVV10 is typically 25 to 35% too narrow, by our tests.", "With spin–orbit coupling a gap in r²SCAN+rVV10 is usually too narrow, so it needn't be nearer the real one than the gap without."], "values": {"filled_shells": {"I 5p": {"electrons_per_atom": 5.7, "centre_eV": -1.14, "lower_mark_eV": -2.2, "upper_mark_eV": -0.4}, "Cl 3p": {"electrons_per_atom": 5.8, "centre_eV": -3.09, "lower_mark_eV": -3.5, "upper_mark_eV": -2.0}}, "shares_within_0.3_eV_of_the_valence_band_top_percent": {"I 5p": 95, "Sr 4d": 3, "Cl 3p": 1, "the rest": 1}, "shares_within_0.3_eV_of_the_conduction_band_bottom_percent": {"Sr 4d": 71, "I 5p": 6, "Cl 3p": 3, "the rest": 20}, "shares_of_the_highest_filled_state_percent": {"I 5p": 98, "Sr 4d": 1, "the rest": 1}, "shares_of_the_lowest_empty_state_percent": {"Sr 4d": 71, "I 5p": 7, "Cl 3p": 1, "the rest": 22}}, "structure": {"cell": {"a": 18.165, "b": 4.794, "c": 12.17, "beta": 115.81}, "sites": [["Sr", "4i", 0.1072, 0, 0.4308], ["Sr", "4i", 0.3579, 0, 0.1771], ["I", "4i", 0.1556, 0, 0.0149], ["I", "4i", 0.278, 0, 0.3835], ["I", "4i", 0.4467, 0, 0.7714], ["Cl", "4i", 0.0722, 0, 0.6526]], "relaxed_in": "r²SCAN+rVV10", "starting_structure": "a calculated one from the Alexandria database"}, "ground_state": {"method": "r²SCAN+rVV10", "program": "our DFT code", "energy_above_hull_meV_per_atom": 28, "magnetic_order": "none"}, "run_times": {"this_property": ["Our DFT code, r²SCAN+rVV10 single point with density of states, 2 runs (12 atoms, 6×6×6 k-mesh, 13×13×13 k-mesh for the density of states): 2.3 to 2.4 min each on 16 vCPUs (AMD EPYC).", "Of these, the runs added for the analysis of the shells (methods run: r²SCAN+rVV10) used 39 vCPU-minutes.", "Of these, the runs added for the analysis of the band edges (methods run: r²SCAN+rVV10) used 37 vCPU-minutes.", "A calculation may also rest on runs that weren't added for it."]}}